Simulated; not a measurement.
{"formula": "Cs2SO4", "space_group": "Pnma", "property": "relaxed structure and ground state", "method": {"name": "vdW-DF2", "program": "VASP 6.6.1", "in_general": "The crystal is relaxed with density functional theory in VASP, a plane-wave PAW code, using vdW-DF2, a nonlocal van der Waals functional, with spin. DFT starts from a learned potential's guess (PET-MAD or PET-OMat) where that lies near the starting structure, and from the starting structure too where the guess goes far. A few collinear magnetic orders are tried wherever a moment survives, and the relaxation keeps the starting symmetry unless such an order lowers it. All this is at 0 K, for perfectly ordered crystals, without zero-point energy, spin–orbit coupling or a Hubbard U. VASP gives the energies, forces and stresses, and our own optimiser moves the atoms and the cell, with the stress corrected for the finite cutoff."}, "values": {"volume_Å3_per_atom": 21.35, "density_g_per_cm3": 4.02, "formation_energy_eV_per_atom": -1.938, "band_gap_eV": 4.86, "least_direct_gap_eV": 4.86, "magnetic_order": "none"}, "structure": {"cell": {"a": 8.367, "b": 6.388, "c": 11.183}, "sites": [["Cs", "4c", 0.011, 0.25, 0.2018], ["Cs", "4c", 0.3242, 0.25, 0.9096], ["S", "4c", 0.2608, 0.25, 0.5829], ["O", "4c", 0.2034, 0.25, 0.454], ["O", "4c", 0.4411, 0.25, 0.5876], ["O", "8d", 0.1968, 0.0563, 0.6451]], "relaxed_in": "vdW-DF2", "starting_structure": "a measured one from the Crystallography Open Database", "before_relaxation": {"space_group": "Pnma", "cell": {"a": 8.239, "b": 6.256, "c": 10.937}, "sites": [["Cs", "4c", 0.0112, 0.25, 0.2015], ["Cs", "4c", 0.323, 0.25, 0.9094], ["S", "4c", 0.2594, 0.25, 0.5827], ["O", "4c", 0.2023, 0.25, 0.4546], ["O", "4c", 0.4374, 0.25, 0.5867], ["O", "8d", 0.1961, 0.0576, 0.6446]]}}, "measured": ["Measured at an unlisted temperature: a = 8.239 Å, b = 6.256 Å and c = 10.937 Å (Weber et al., Journal of Physics: Condensed Matter 1, 8543, 1989; COD 1530987). The relaxed volume is 6.0% larger. In the measured cell, the relaxed fractional coordinates put every atom within 0.04 Å of its measured place."], "notes_on_the_results": {"notes": ["Relaxed Cs₂SO₄: space group Pnma, 28 atoms in the primitive cell, 21.35 Å³ per atom, 4.02 g/cm³", "Neighbours: Cs1 has 9 O at 3.11 to 3.46 Å. Cs2 has 11 O at 3.21 to 3.73 Å [2 more O at 4.37 Å]. S has 4 O (1 at 1.51 and 3 at 1.52 Å). O1 has 1 S at 1.52 Å and 5 Cs at 3.11 to 3.52 Å. O2 has 1 S at 1.51 Å and 5 Cs at 3.21 to 3.73 Å. O3 has 1 S at 1.52 Å and 5 Cs at 3.13 to 3.41 Å. The shortest Cs–S distance is 3.65 Å.", "Formation energy: −1.938 eV per atom, from bcc Cs (space group Im-3m), orthorhombic S₈ (space group Fddd) and O₂ molecules.", "Magnetism: no moments survive from a start with parallel spins.", "Band gap (vdW-DF2): 4.86 eV, direct, at Γ. The valence bands are as high at a point near k = (0, 0.27, 0), to within 0.01 eV. Here k is in the reciprocal axes of the conventional cell."]}, "run_times": {"this_calculation": ["VASP, vdW-DF2 single point, 2 runs (28 atoms): 2.6 min (36 k-points) and 4.3 min (12 k-points, spin-polarised, light settings) on 32 vCPUs.", "The learned potential PET-OMat, finite-difference Hessian to precondition DFT's relaxation (28 atoms): 6 s on 4 vCPUs (AMD EPYC).", "VASP, vdW-DF2 relaxation (28 atoms, 12 k-points, 5 steps): 8.6 min on 32 vCPUs (Intel Xeon).", "VASP, vdW-DF2 single point with band energies (28 atoms, 18 k-points, bands at 66 k-points): 4.2 min on 32 vCPUs (AMD EPYC).", "Together these used 11 vCPU-hours."]}}